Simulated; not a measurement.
{"formula": "LiBi3O4Br2", "space_group": "Amm2", "property": "effective masses", "method": {"name": "r²SCAN without spin–orbit coupling or phonons, as the bare bands' conductivity masses, averaged over each edge's carriers at 300 K", "program": "The DFT code and BoltzTraP2 26.3.1", "known_error": "Without spin–orbit coupling, masses in compounds of Tl, Pb, Bi, Po or At can be far off, and in our tests on two lead chalcogenides were about four times the measured ones or more."}, "notes": ["A carrier's mass is the harmonic mean over directions.", "The distance to the next band is the least at one k-point, among the states within 0.1 eV of the edge.", "Spin–orbit coupling on its heavy atoms can change the masses markedly.", "Coordinates of k are in the reciprocal axes of the conventional cell.", "The remaining notes are on the crystal's structure and ground state.", "With spin–orbit coupling a gap in r²SCAN is usually too narrow, so it needn't be nearer the real one than the gap without."], "values": {"electron_mass_mₑ": 0.49, "electron_masses_by_direction_mₑ": {"along b": 0.34, "along a": 0.34, "along c": 5.2}, "electron_density_of_states_mass_mₑ": 0.93, "effective_density_of_conduction_states_at_300_K_per_cm3": 2.3e+19, "conduction_bottom_at": "zone-boundary point k = (0, 0, 1)", "distance_to_the_next_conduction_band_eV": 0.52, "hole_mass_mₑ": 1.8, "hole_masses_by_direction_mₑ": {"along b": 1.1, "along a": 2.4, "along c": 3.8}, "hole_density_of_states_mass_mₑ": 3.1, "effective_density_of_valence_states_at_300_K_per_cm3": 1.4e+20, "valence_top_at": "near k = (0.5, 0.4, 0.96)", "distance_to_the_next_valence_band_eV": 0.24}, "structure": {"cell": {"a": 5.504, "b": 5.509, "c": 12.66}, "sites": [["Li", "2a", 0, 0, 0], ["Bi", "2a", 0, 0, 0.3612], ["Bi", "2b", 0.5, 0, 0.5428], ["Bi", "2b", 0.5, 0, 0.8637], ["O", "8f", 0.2531, 0.2463, 0.4517], ["Br", "2a", 0, 0, 0.7105], ["Br", "2b", 0.5, 0, 0.2019]], "relaxed_in": "r²SCAN", "starting_structure": "a calculated one from the Materials Project"}, "ground_state": {"method": "r²SCAN", "program": "dft", "energy_above_hull_meV_per_atom": 0, "magnetic_order": "none"}, "notes_on_the_results": {"notes": ["The remaining notes are on the crystal's structure and ground state.", "Without spin–orbit coupling, a wide gap in r²SCAN of an oxide of Bi is typically within about 10% of the measured edge of absorption."]}, "run_times": {"this_property": ["r²SCAN single point with band energies, 2 runs (10 atoms, 48 k-points): 16 s (bands at 58 k-points) and 16 s (bands at 1 k-point) on 4 vCPUs (Intel Xeon).", "r²SCAN single point with band energies, 5 runs (10 atoms, 48 k-points): from 12 s (bands at 255 k-points) to 16 s (bands at 281 k-points) on 16 vCPUs (AMD EPYC), summing to 71 s.", "BoltzTraP2, band interpolation and Boltzmann transport (10 atoms, 4 bands, 797 irreducible k-points): 26 s on 4 vCPUs (AMD EPYC).", "Together these used 23 vCPU-minutes."]}}